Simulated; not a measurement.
{"material": "SnSe₂ on HfSe₂, antiparallel", "series": ["One layer on HfSe₂, antiparallel, on a common lattice: the upper layer changes", "SnSe₂ on one layer, antiparallel, on a common lattice: the lower layer changes"], "method": "Plane-wave PAW DFT in VASP, with static nuclei and a dipole correction, for a free-standing stack. It's relaxed in r²SCAN+rVV10 at 380 eV and 12×12 k-points, and again in each of rev-vdW-DF2, optB86b-vdW and LDA, on that method's own lattice. The layers are strained to one lattice, at which their tensions cancel, so there is no moiré. HSE06-D3(BJ) gives single points on the r²SCAN+rVV10 structures, at 350 eV and 9×9 k-points. Levels are generalised Kohn–Sham ones, on the mesh and the lines of symmetry, or for HSE06 on its mesh and at the main method's edges and valleys. Spin–orbit coupling is left out unless it's named, and starts with spin were tried in r²SCAN+rVV10. Each layer's type of structure is assumed, and it may never have been made in that form. The whole upper layer is shifted along the cell's long diagonal, and at each shift only its mean place in the plane is held. Each stacking keeps its symmetry, which in the hollows is threefold. Barriers and stresses are read from a Fourier series through those energies and slopes. Real bilayers switch by moving their walls, so the barrier gives no coercive field. The FFT grids are set by hand, so that compared runs share them, and VASP warns wherever one is under its accurate size.", "definitions": "In the eclipsed stacking the facing anions lie over each other, and the hollow ones are a third and two thirds of the cell's long diagonal from it. A stacking's letters are its planes' sites from the bottom, with capitals for the anions and a space between layers. Two layers are parallel if the sites run the same way from the first plane of each to its second. The binding energy is against the layers alone on the same lattice, per area of one interface, and a spacing is between the facing planes of atoms. The potential's step is the electrostatic potential in the vacuum above less that below, and so is positive where the dipole points up. An electron's vacuum level is that much higher below than above. The polarisation is the dipole per area, which is ε₀ times the step. The moved electrons are those that cross the middle of a gap as the layers are put together.", "known_errors": ["Against measurements, r²SCAN+rVV10's mean absolute error, as a share of their mean, is 16% for the steps of BN's and four dichalcogenides' parallel stacks of 2 to 6 layers (chiefly Wang et al., arXiv:2108.07659, and Cao et al., arXiv:2407.20303; 14 values, mostly too low; 18% in changes between like cases, with 13 of 16 the right way; mark met); 2.8% for a BN bilayer's steps up to 1.7 GPa (arXiv:2609.30491; 5 values, mostly too high; 13% in changes between like cases, with 10 of 10 the right way; mark met); 6% for the splittings at K between the layers of WSe₂ (2 values; 36% in changes between like cases, with 1 of 1 the right way; mark met); 7% for bilayers' shear modes (10 values, mostly too low; 29% in changes between like cases, with 4 of 4 the right way; mark met); 6% for their breathing modes (7 values, mostly too low; 48% in changes between like cases, with 5 of 5 the right way; mark met); 51% for a shear wall's width in WS₂ (Weston et al., arXiv:1911.12664, who don't define it; 1 value, too high; mark missed); 0.3% for hexagonal layers' lattice constants, against their bulk crystals' (11 values, mostly too high; 2.2% in changes between like cases, with 53 of 53 the right way; mark met); 1.6% for the distances between layers' middles, against their bulk crystals' (13 values, mostly too high; 3.4% in changes between like cases, with 67 of 67 the right way; mark met). The marks are our own, and were set beforehand.", "Barriers and binding energies weren't checked against measurements. In an early sample of these bilayers, the bridge's energy differs from the RPA's by 6% (40 cases, and 30% at worst) in r²SCAN+rVV10, and by 77% (40 cases, mostly above, and 124% at worst) in HSE06-D3(BJ). Neither the RPA nor HSE06-D3(BJ) has its own spacings, on which that energy depends steeply.", "The LDA has no long-range dispersion. Its binding energies in an early sample of bilayers differ from r²SCAN+rVV10's by 34% (144 cases, mostly below, and 50% at worst).", "In an early sample, Quantum ESPRESSO differs from VASP by 7% (47 cases, mostly below, and at worst −9.9 against +1.9 mV) in the step, and 11% (56 cases, mostly below, and 18% at worst) in the bridge's energy. Each such percentage is the sum of the differences' sizes over the sum of the values'. A later case can differ by more than the sample's worst.", "A Janus layer's own step differs between the codes through Quantum ESPRESSO's potentials, which were made for PBE. In one MoSSe layer its step is 11% under VASP's with PseudoDojo's and 5% over with SG15's, while harder potentials move VASP's by under 2%.", "Band edges and gaps weren't checked against measurements. These methods' gaps, HSE06's included, are usually under a free layer's quasiparticle gap."], "layers_from_the_bottom": [{"layer": "HfSe₂", "structure": "octahedral (T)", "r²SCAN+rVV10": {"own_lattice_constant_A": 3.748, "strain_percent": 0.87, "size_of_its_own_step_V": 0.0}}, {"layer": "SnSe₂", "structure": "octahedral (T)", "r²SCAN+rVV10": {"own_lattice_constant_A": 3.816, "strain_percent": -0.91, "size_of_its_own_step_V": 0.0}}], "symmetry": "The two hollow stackings aren't related by symmetry, so they can differ in energy, and their dipoles needn't be opposite.", "lattice_constant_A": {"r²SCAN+rVV10": 3.781, "rev-vdW-DF2": 3.783, "optB86b-vdW": 3.777, "LDA": 3.721}, "binding_energy_in_the_lower_hollow_meV_per_A2": {"r²SCAN+rVV10": 16.51, "LDA": 12.49}, "stackings": {"first hollow": {"sites": "AbC AcB", "spacing_A": {"r²SCAN+rVV10": 3.148, "rev-vdW-DF2": 3.036, "optB86b-vdW": 3.04, "LDA": 2.875}, "potential's_step_mV": {"r²SCAN+rVV10": 30.1, "rev-vdW-DF2": 28.9, "optB86b-vdW": 33.6, "LDA": 59.6, "HSE06-D3(BJ)": 15.2}, "upward_force_left_on_the_upper_layer_eV_per_A_per_cell": {"HSE06-D3(BJ)": -0.116}, "electrons_moved_up_1e12_per_cm2": {"r²SCAN+rVV10": [0.01]}, "shear_mode_of_rigid_layers_per_cm": {"r²SCAN+rVV10": 13.8, "optB86b-vdW": 14.2, "LDA": 15.6}, "breathing_mode_of_rigid_layers_per_cm": {"r²SCAN+rVV10": 26.6, "rev-vdW-DF2": 27.5, "optB86b-vdW": 27.4, "LDA": 30.3}, "gap_eV": {"r²SCAN+rVV10": 0.772, "LDA": 0.297, "HSE06": 1.153}, "valence_and_conduction_edges_against_the_vacuum_above_eV": {"r²SCAN+rVV10": [-5.974, -5.202], "LDA": [-5.665, -5.368], "HSE06": [-6.184, -5.031]}, "their_places": {"r²SCAN+rVV10": ["Γ, with 99% and 1% on the layers from the bottom", "M, with 2% and 98% on the layers from the bottom"], "rev-vdW-DF2 with spin–orbit coupling": ["Γ, with 98% and 2% on the layers from the bottom", "M, with 3% and 97% on the layers from the bottom"], "HSE06": ["Γ, with 99% and 1% on the layers from the bottom", "M, with 2% and 98% on the layers from the bottom"]}}, "second hollow": {"sites": "AbC BaC", "energy_over_the_first_hollow_meV_per_cell": {"r²SCAN+rVV10": 9.29, "LDA": 17.42, "HSE06-D3(BJ)": 15.51}, "spacing_A": {"r²SCAN+rVV10": 3.219, "rev-vdW-DF2": 3.118, "optB86b-vdW": 3.124, "LDA": 2.982}, "potential's_step_mV": {"r²SCAN+rVV10": -55.1, "rev-vdW-DF2": -82.8, "optB86b-vdW": -76.1, "LDA": -83.4, "HSE06-D3(BJ)": -55.6}, "upward_force_left_on_the_upper_layer_eV_per_A_per_cell": {"HSE06-D3(BJ)": -0.114}, "electrons_moved_up_1e12_per_cm2": {"r²SCAN+rVV10": [1.85]}, "shear_mode_of_rigid_layers_per_cm": {"r²SCAN+rVV10": 11.5, "optB86b-vdW": 11.3, "LDA": 11.0}, "breathing_mode_of_rigid_layers_per_cm": {"r²SCAN+rVV10": 26.2, "rev-vdW-DF2": 26.7, "optB86b-vdW": 26.6, "LDA": 28.2}, "gap_eV": {"r²SCAN+rVV10": 0.823, "rev-vdW-DF2": 0.457, "optB86b-vdW": 0.461, "LDA": 0.324, "HSE06": 1.182}, "valence_and_conduction_edges_against_the_vacuum_above_eV": {"r²SCAN+rVV10": [-6.043, -5.22], "rev-vdW-DF2": [-5.872, -5.415], "optB86b-vdW": [-5.818, -5.357], "LDA": [-5.776, -5.452], "HSE06": [-6.241, -5.059]}, "their_places": {"r²SCAN+rVV10": ["Γ, with 98% and 2% on the layers from the bottom", "M, with 23% and 77% on the layers from the bottom"], "rev-vdW-DF2 with spin–orbit coupling": ["Γ, with 97% and 3% on the layers from the bottom", "M, with 32% and 68% on the layers from the bottom"], "HSE06": ["Γ, with 98% and 2% on the layers from the bottom", "M, with 29% and 71% on the layers from the bottom"]}}, "bridge": {"sites": "midway between the hollows", "energy_over_the_first_hollow_meV_per_cell": {"r²SCAN+rVV10": 18.59, "LDA": 23.14, "HSE06-D3(BJ)": 30.92}, "spacing_A": {"r²SCAN+rVV10": 3.284, "LDA": 3.025}, "potential's_step_mV": {"r²SCAN+rVV10": 1.5, "LDA": 8.6, "HSE06-D3(BJ)": -7.3}, "upward_force_left_on_the_upper_layer_eV_per_A_per_cell": {"HSE06-D3(BJ)": -0.111}}, "eclipsed": {"sites": "AbC CbA", "energy_over_the_first_hollow_meV_per_cell": {"r²SCAN+rVV10": 75.59, "LDA": 75.39, "HSE06-D3(BJ)": 125.98}, "spacing_A": {"r²SCAN+rVV10": 3.774, "rev-vdW-DF2": 3.655, "optB86b-vdW": 3.656, "LDA": 3.547}, "potential's_step_mV": {"r²SCAN+rVV10": 46.8, "rev-vdW-DF2": 30.2, "optB86b-vdW": 34.1, "LDA": 62.8, "HSE06-D3(BJ)": 35.2}, "upward_force_left_on_the_upper_layer_eV_per_A_per_cell": {"HSE06-D3(BJ)": -0.093}}}, "sliding_between_the_hollows": {"change_in_the_step_from_the_first_to_the_second_mV": {"r²SCAN+rVV10": -85.2, "rev-vdW-DF2": -111.7, "optB86b-vdW": -109.7, "LDA": -143.0, "HSE06-D3(BJ)": -70.8}, "half_the_change_in_polarisation_pC_per_m": {"r²SCAN+rVV10": 0.377, "rev-vdW-DF2": 0.495, "optB86b-vdW": 0.485, "LDA": 0.633, "HSE06-D3(BJ)": 0.313}, "methods_agree_on_that_change's_sign": "yes", "methods_agree_on_the_lower_hollow": "yes", "barrier_from_the_lower_hollow_meV_per_cell": {"r²SCAN+rVV10": 18.82, "LDA": 23.99}, "barrier_from_the_lower_hollow_meV_per_A2": {"r²SCAN+rVV10": 1.52, "LDA": 2.0}, "barrier_from_the_higher_hollow_meV_per_cell": {"r²SCAN+rVV10": 9.53, "LDA": 6.56}, "largest_shear_stress_out_of_the_lower_hollow_MPa": {"r²SCAN+rVV10": 328.0, "LDA": 422.0}}, "r²SCAN+rVV10_along_the_long_diagonal": {"shift_from_the_eclipsed_stacking_A": [0.0, 1.091, 2.183, 2.729, 3.274, 3.82, 4.366, 5.457], "energy_meV_per_cell": [75.59, 47.75, 0.0, 9.8, 18.59, 15.33, 9.29, 48.62], "spacing_A": [3.774, 3.517, 3.148, 3.217, 3.284, 3.26, 3.219, 3.525], "potential's_step_mV": [46.8, 42.0, 30.1, 26.3, 1.5, -34.7, -55.1, 19.1]}, "r²SCAN+rVV10_structure_in_the_first_hollow": {"cell_A": [[3.2744, -1.8905, 0.0], [3.2744, 1.8905, 0.0], [0.0, 0.0, 24.0]], "fractional_positions": {"Se": "0.0000 0.0000 0.3038; 0.6667 0.6667 0.4325; 0.0000 0.0000 0.5636; 0.3333 0.3333 0.6962", "Hf": "0.3333 0.3333 0.3681", "Sn": "0.6667 0.6667 0.6300"}}, "run_times": ["r²SCAN+rVV10 relaxation in VASP, 15 runs (3 to 6 atoms): 58 to 452 s each on 8 vCPUs (AMD EPYC, Intel Xeon).", "r²SCAN+rVV10 relaxation in VASP, 6 runs (6 atoms): 343 to 575 s each on 16 vCPUs (AMD EPYC).", "r²SCAN+rVV10 single point and bands in VASP, 2 runs (6 atoms): 213 to 222 s each on 16 vCPUs (AMD EPYC, Intel Xeon).", "r²SCAN+rVV10 single points in VASP, 2 runs (6 atoms): 524 to 665 s each on 8 vCPUs (AMD EPYC, Intel Xeon).", "rev-vdW-DF2 relaxation in VASP, 18 runs (3 to 6 atoms): 35 to 892 s each on 8 vCPUs (AMD EPYC, Intel Xeon).", "rev-vdW-DF2 single point and bands in VASP, 2 runs (6 atoms): 230 to 345 s each on 8 vCPUs (AMD EPYC, Intel Xeon).", "rev-vdW-DF2 single point and bands with spin–orbit coupling in VASP, 2 runs (6 atoms): 412 to 422 s each on 16 vCPUs (AMD EPYC).", "rev-vdW-DF2 single points in VASP, 2 runs (6 atoms): 299 to 375 s each on 8 vCPUs (AMD EPYC).", "optB86b-vdW relaxation in VASP, 18 runs (3 to 6 atoms): 21 to 713 s each on 8 vCPUs (AMD EPYC, Intel Xeon).", "optB86b-vdW single point and bands in VASP, 2 runs (6 atoms): 112 to 120 s each on 8 vCPUs (AMD EPYC).", "optB86b-vdW single points in VASP, 2 runs (6 atoms): 260 to 266 s each on 8 vCPUs (AMD EPYC).", "LDA relaxation in VASP, 18 runs (3 to 6 atoms): 22 to 896 s each on 8 vCPUs (AMD EPYC, Intel Xeon).", "LDA single point and bands in VASP, 2 runs (6 atoms): 101 to 161 s each on 8 vCPUs (AMD EPYC).", "LDA single points in VASP, 2 runs (6 atoms): 223 to 236 s each on 8 vCPUs (AMD EPYC).", "HSE06-D3(BJ) single point in VASP, 4 runs (6 atoms): 1,272 to 1,933 s each on 32 vCPUs (AMD EPYC, Intel Xeon).", "r²SCAN+rVV10 single points with spin in VASP, 2 runs (6 atoms): 312 to 333 s each on 8 vCPUs (AMD EPYC).", "r²SCAN+rVV10 single points of the layers, together and alone, in VASP, 2 runs (6 atoms): 225 to 340 s each on 8 vCPUs (AMD EPYC)."]}